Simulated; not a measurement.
{"formula": "TeO3", "space_group": "C2/m", "property": "phonon spectrum", "method": {"name": "harmonic phonons by finite displacements in r²SCAN+rVV10", "program": "The DFT code for the forces and phonopy 4.13 for the dynamical matrices, with our own scripts for the force constants, their interpolation and the sums", "known_error": "In our tests of r²SCAN on insulators without moments, the highest optical frequency at Γ, without any longitudinal shift, was typically 1.3% from the measured one (91 crystals) and the entropy at 298 K 1.2% (62), with nine in ten within about 6 and 4%, but one soft polar mode was 30% too low. Those tests had phonopy's usual interpolation, and not this one, which hasn't been tested against measurement. It's least sure for the softest sound waves, which it can make too stiff or too soft, and so for the displacements, above all in layers, chains or molecules."}, "notes": ["The force constants are from frozen waves at 6 distinct wavevectors, on a superlattice that is at least 9 Å across. One further wave was calculated apart, and the interpolation doesn't use it.", "The LO–TO splitting is from Born charges and ε∞ found by perturbation theory with r²SCAN.", "The optical frequencies at Γ are without the shift of the longitudinal modes.", "The sums over the modes are given whether or not the crystal survives to each temperature, and leave out anharmonicity and thermal expansion.", "An instability between the calculated wavevectors could be missed, as could a weak one to a uniform strain.", "The Debye temperature is that of a Debye spectrum with the same mean frequency, and can lie far from the usual one, which rests on the sound waves.", "Wavevectors q are in the reciprocal axes of the conventional cell. After ≡ comes the shortest equivalent one.", "The values leave out spin–orbit coupling.", "The remaining notes are on the crystal's structure and ground state.", "The gap in r²SCAN+rVV10 is typically 20 to 30% too narrow, by our tests."], "caution": "Some of these results are doubtful; see the notes after them.", "structure": {"cell": {"a": 5.166, "b": 8.939, "c": 4.975, "beta": 109.62}, "sites": [["Te", "4g", 0, 0.1664, 0], ["O", "4i", 0.1961, 0, 0.2314], ["O", "8j", 0.2375, 0.1885, 0.7707]], "relaxed_in": "r²SCAN+rVV10", "starting_structure": "a calculated one from the Alexandria database"}, "values": {"has_imaginary_modes": false, "highest_frequency_cm-1": 726, "optical_frequencies_at_gamma_cm-1": [133, 211, 218, 248, 294, 322, 327, 339, 341, 534, 545, 552, 557, 586, 588, 620, 643, 668, 688, 692, 694], "highest_longitudinal_frequency_at_gamma_cm-1": 726, "frequencies_at_zone_boundary_cm-1": {"q = (0, 0, 1/2)": [33, 38, 63, 134, 209, 220, 255, 287, 325, 327, 340, 340, 532, 537, 555, 560, 587, 589, 620, 663, 688, 692, 694, 703], "q = (1, 0, 0) ≡ (0, 1, 0)": [53, 80, 103, 202, 214, 226, 246, 263, 270, 283, 365, 393, 533, 542, 577, 589, 596, 618, 622, 672, 673, 695, 710, 715], "q = (1/2, 1/2, 0)": [61, 81, 103, 211, 212, 232, 247, 262, 269, 286, 366, 384, 535, 537, 578, 592, 599, 615, 630, 668, 676, 692, 703, 715], "q = (1/2, 1/2, 1/2)": [65, 82, 99, 198, 211, 219, 247, 260, 269, 289, 369, 388, 530, 532, 579, 586, 592, 633, 648, 666, 677, 684, 695, 703], "q = (1, 0, 1/2) ≡ (0, 1, 1/2)": [74, 88, 93, 206, 211, 223, 248, 258, 275, 289, 368, 382, 528, 538, 579, 591, 596, 628, 656, 666, 672, 676, 696, 703]}, "dispersion_cm-1": {"(ζ, 0, 0)": {"ζ = 0": [0, 0, 0, 133, 211, 218, 248, 294, 327, 339, 341, 367, 534, 545, 557, 586, 586, 620, 638, 668, 688, 692, 694, 720], "ζ = 1/4*": [33, 53, 102, 128, 215, 221, 251, 281, 305, 333, 338, 380, 530, 552, 556, 587, 594, 620, 634, 669, 682, 690, 703, 716], "ζ = 1/2*": [71, 101, 116, 172, 210, 236, 251, 251, 281, 319, 330, 396, 522, 564, 569, 586, 606, 617, 627, 669, 676, 691, 706, 708], "ζ = 3/4*": [85, 97, 120, 196, 204, 213, 240, 257, 296, 301, 330, 401, 522, 566, 578, 581, 605, 615, 625, 671, 672, 696, 706, 707], "ζ = 1": [53, 80, 103, 202, 214, 226, 246, 263, 270, 283, 365, 393, 533, 542, 577, 589, 596, 618, 622, 672, 673, 695, 710, 715]}, "(0, ζ, 0)": {"ζ = 0": [0, 0, 0, 133, 211, 218, 248, 294, 322, 339, 341, 377, 534, 545, 552, 584, 588, 620, 643, 668, 688, 692, 694, 726], "ζ = 1/4*": [15, 29, 62, 131, 210, 219, 247, 290, 317, 331, 344, 380, 536, 544, 552, 586, 589, 620, 641, 669, 684, 695, 697, 724], "ζ = 1/2*": [35, 51, 122, 126, 206, 223, 248, 281, 307, 308, 354, 387, 536, 543, 556, 590, 591, 620, 634, 669, 679, 695, 703, 721], "ζ = 3/4*": [50, 66, 114, 176, 203, 227, 256, 269, 279, 293, 362, 391, 534, 542, 569, 591, 594, 618, 626, 670, 676, 695, 708, 717], "ζ = 1": [53, 80, 103, 202, 214, 226, 246, 263, 270, 283, 365, 393, 533, 542, 577, 589, 596, 618, 622, 672, 673, 695, 710, 715]}, "(0, 0, ζ)": {"ζ = 0": [0, 0, 0, 133, 211, 218, 253, 294, 322, 327, 339, 341, 534, 545, 553, 557, 586, 588, 620, 668, 688, 692, 694, 697], "ζ = 1/8*": [13, 14, 23, 133, 212, 217, 253, 292, 323, 327, 339, 341, 534, 541, 555, 557, 586, 588, 620, 668, 687, 692, 695, 698], "ζ = 1/4*": [24, 26, 43, 134, 213, 215, 254, 290, 324, 326, 340, 340, 535, 536, 556, 558, 586, 589, 621, 666, 685, 691, 696, 700], "ζ = 3/8*": [31, 35, 57, 134, 210, 219, 255, 288, 325, 326, 340, 340, 533, 536, 556, 559, 587, 589, 620, 664, 686, 692, 695, 702], "ζ = 1/2": [33, 38, 63, 134, 209, 220, 255, 287, 325, 327, 340, 340, 532, 537, 555, 560, 587, 589, 620, 663, 688, 692, 694, 703]}}, "density_of_states": {"bin_width_cm-1": 40, "percent_of_modes": [1, 6, 5, 3, 2, 8, 9, 6, 5, 4, 0, 0, 0, 8, 11, 8, 9, 13, 0]}, "mean_frequency_cm-1": 425, "mean_frequency_by_element_cm-1": {"Te": 247, "O": 485}, "debye_temperature_of_the_mean_frequency_K": 816, "widest_gap_cm-1": 111, "branch_groups": [{"branches": 12, "range_cm-1": [0, 403], "kinetic_energy_percent": {"O": 57, "Te": 43}}, {"branches": 12, "range_cm-1": [514, 726], "kinetic_energy_percent": {"O": 93}}], "zero_point_energy_meV_per_atom": 79.1, "vibrational_free_energy_meV_per_atom": {"50 K": 79, "100 K": 77, "200 K": 70, "298 K": 56, "600 K": -20, "1000 K": -175}, "vibrational_entropy_J_per_K_mol_atoms": {"50 K": 1.4, "100 K": 4.3, "200 K": 10.7, "298 K": 16.7, "600 K": 30.8, "1000 K": 42.8}, "isochoric_heat_capacity_J_per_K_mol_atoms": {"50 K": 2.5, "100 K": 6.1, "200 K": 12.8, "298 K": 17.3, "600 K": 22.5, "1000 K": 24.0}, "isochoric_specific_heat_at_298_K_J_per_g_K": 0.394, "mean_on_site_force_constant_N_per_m": {"Te": 719, "O": 257}, "rms_displacement_along_one_axis_at_298_K_Å": {"Te": 0.078, "O": 0.094}, "rms_displacement_along_one_axis_at_0_K_Å": {"Te": 0.032, "O": 0.055}, "rms_displacement_by_axis_at_298_K_Å": {"Te": {"a": 0.065, "b": 0.065, "c": 0.096}, "O": {"a": 0.088, "b": 0.088, "c": 0.103}}}, "measured": ["Measured on TeO3 (R-3c): standard entropy 63.48 J/(mol K) (298 K).", "Measured on TeO3 (R-3c): standard entropy 15.87 J/(K·mol of atoms) (298 K)."], "ground_state": {"method": "r²SCAN+rVV10", "program": "dft", "energy_above_hull_meV_per_atom": 72, "magnetic_order": "none"}, "notes_on_the_results": {"notes": ["For the interpolation, each force constant, apart from the dipoles' part, which is summed by Ewald's method, is shared among its pair's periodic images, with weights that fall as the seventh power of their distance, and the shares are then adjusted to meet Born and Huang's conditions of rotational invariance and zero stress. That leaves the modes at the superlattice's own wavevectors as they were calculated.", "Calculated apart, the lowest mode is 32 cm⁻¹ at q = (1/4, 0, −1/8), where the interpolation gives 30.", "The zone's boundary is listed only where a wave doubles the cell. The softest mode there has 74% of its kinetic energy on Te and 26% on O, and moves the atoms mostly along b.", "The displacements are rough, since they rest on long waves that slide layers, chains or molecules past one another.", "The dispersion's lines are in the reciprocal axes of the conventional cell, and run from Γ up to the wave that doubles the primitive cell. A point with * is interpolated, which is least sure for the lowest branches, and can make a real mode imaginary, or an imaginary one real. At ζ = 0 the longitudinal modes have their shift for that direction. On a superlattice under 10 Å across, a low mode with * can be off by half or more, as one was in our test of HfVGe.", "The remaining notes are on the crystal's structure and ground state.", "The crystal lies 72 meV per atom above another structure of this formula, a measured one (COD 7035629) in space group R-3c, whose strongest bonds, judged by their lengths, form a three-dimensional network."]}, "run_times": {"this_property": ["r²SCAN+rVV10 single point, 16 runs (8 atoms): from 10 s to 21 s (both of those: 192 k-points) on 4 vCPUs (AMD EPYC), summing to 4.0 min.", "r²SCAN+rVV10 single point, 52 runs: from 9 s (16 atoms, 96 k-points) to 31 s (64 atoms, 18 k-points) on 16 vCPUs (AMD EPYC), summing to 12 min.", "r²SCAN DFPT permittivity and Born charges with their ground state (8 atoms, 100 k-points, further k-points of its own for the field's response): 12 s on 16 vCPUs (AMD EPYC).", "phonopy, phonon spectrum and thermal properties from given force constants (8 atoms): 2 s on 4 vCPUs (AMD EPYC).", "phonopy, phonon spectrum and thermal properties from given force constants (8 atoms): 22 s on 1 vCPU (Intel Xeon).", "phonopy, phonon density of states from given force constants (8 atoms): 9 s on 1 vCPU (Intel Xeon).", "phonopy, phonon dispersion from given force constants (8 atoms): 1 s on 1 vCPU (Intel Xeon).", "Together these used 3.5 vCPU-hours."]}}